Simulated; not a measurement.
{"formula": "Tl2SrCaBr6", "space_group": "R3", "property": "relaxed structure and formation energy", "method": {"name": "r²SCAN+rVV10", "program": "our DFT code"}, "notes": ["A learned potential took the relaxation's first steps, and DFT finished it. No distortion of lower symmetry was looked for, except any that an order of spins or orbitals brings, so the crystal may be unstable against one.", "The values with spin–orbit coupling rest on a further run, with no atom moved. All the others leave it out. In our tests on six compounds, our DFT code and VASP differed by 0.01 eV per atom on average in the coupling's effect on the formation energy.", "The hull is built from a list of measured and predicted phases of these elements, in the same method. Most of those were relaxed by a learned potential and then loosely by DFT, which in a few left the potential's cell as it was.", "Without spin–orbit coupling, which lowers free atoms of Tl, Pb, Bi and Po, the cohesive energy is too high.", "A label such as Tl1 counts that element's sites, in the structure's order.", "Our list of phases has no other structure of this formula, so none was compared.", "Without spin–orbit coupling, the gap in r²SCAN+rVV10 of a halide of Tl or Pb is typically about 10% too narrow.", "With spin–orbit coupling a gap in r²SCAN+rVV10 is usually too narrow, so it needn't be nearer the real one than the gap without."], "values": {"formation_energy_eV_per_atom": -1.766, "energy_above_hull_meV_per_atom": 52, "cohesive_energy_eV_per_atom": 3.54, "band_gap_eV": 4.46, "gap_is_direct": true, "least_direct_gap_eV": 4.46, "density_g_per_cm3": 4.69, "volume_Å3_per_atom": 35.98, "magnetic_order": "none", "formation_energy_with_spin_orbit_eV_per_atom": -1.727, "band_gap_with_spin_orbit_eV": 4.03, "least_direct_gap_with_spin_orbit_eV": 4.12, "dimensions_of_bonding": 3, "is_polar": true, "nearest_neighbours_Å": {"Ca–Br": 2.86, "Sr–Br": 2.99, "Tl–Br": 3.29}, "neighbours": {"Tl1": "6 Br (3 at 3.29 and 3 at 3.42 Å)", "Tl2": "6 Br (3 at 3.31 and 3 at 3.38 Å)", "Sr": "6 Br (3 at 2.99 and 3 at 3.03 Å) [SrBr₆ octahedron, angles 86 to 99°]", "Ca": "6 Br (3 at 2.86 and 3 at 2.89 Å) [CaBr₆ octahedron, angles 86 to 97°]", "Br1": "1 Ca at 2.86 Å, 1 Sr at 3.03 Å and 2 Tl at 3.31 and 3.42 Å", "Br2": "1 Ca at 2.89 Å, 1 Sr at 2.99 Å and 2 Tl at 3.29 and 3.38 Å"}, "lowest_mixture_of_other_formulas": [{"formula": "TlCaBr3", "space_group": "Cmcm", "share_of_atoms": 0.5, "formation_energy_eV_per_atom": -1.785, "structure_is_from": "the Materials Project"}, {"formula": "TlSr2Br5", "space_group": "P2_1/c", "share_of_atoms": 0.4, "formation_energy_eV_per_atom": -2.073, "structure_is_from": "the Materials Project"}, {"formula": "TlBr", "space_group": "Pm-3m", "share_of_atoms": 0.1, "formation_energy_eV_per_atom": -0.954, "structure_is_from": "the Materials Project"}], "energy_above_that_mixture_meV_per_atom": 52}, "structure": {"cell": {"a": 7.999, "c": 19.481}, "sites": [["Tl", "3a", 0, 0, 0], ["Tl", "3a", 0, 0, 0.4986], ["Sr", "3a", 0, 0, 0.2198], ["Ca", "3a", 0, 0, 0.7184], ["Br", "9b", 0.0719, 0.339, 0.7918], ["Br", "9b", 0.0789, 0.7193, 0.2939]], "relaxed_in": "r²SCAN+rVV10", "before_relaxation": {"source": "a calculated one from the Alexandria database", "space_group": "R3", "cell": {"a": 8.054, "c": 20.451}, "sites": [["Tl", "3a", 0, 0, 0], ["Tl", "3a", 0, 0, 0.4988], ["Sr", "3a", 0, 0, 0.2112], ["Ca", "3a", 0, 0, 0.71], ["Br", "9b", 0.0728, 0.3382, 0.7841], ["Br", "9b", 0.0792, 0.7228, 0.2875]]}}, "notes_on_the_results": {"notes": ["Through its 6 Br, Tl1 shares a face with 1 Sr, edges with 3 Ca, and corners with 6 Tl (Tl–Br–Tl 113 to 116°) and 3 Sr. Through its 6 Br, Tl2 shares a face with 1 Ca, edges with 3 Sr, and corners with 6 Tl (Tl–Br–Tl 113 to 116°) and 3 Ca. Through its 6 Br, Sr shares a face with 1 Tl, edges with 3 Tl, and corners with 3 Tl and 6 Ca. Through its 6 Br, Ca shares a face with 1 Tl, edges with 3 Tl, and corners with 3 Tl and 6 Sr.", "The formation energy is relative to hcp Tl, fcc Sr (ferromagnetic in r²SCAN+rVV10, unlike the real metal; the moments lower that metal by about 8 meV per Sr atom), fcc Ca and solid Br₂.", "No moments survive from a start with parallel spins.", "The band gap is direct, at the zone-boundary point k = (0, 0, 1.5). Here k is in the reciprocal axes of the conventional cell."], "on_the_method": {"known_error": "On compounds with a large volume per atom in our tests, it missed measured formation enthalpies by 0.06 eV per atom and volumes by 1.7% on average. Its competing phases and elements may have used any of our builds. Put on one zero, their energies agreed within 0.13 meV per atom in nine of ten, but about one magnetic run in fifty ended in another state."}}, "run_times": {"relaxation_and_ground_state": ["The learned potential PET-MAD, first guess at the structure, which DFT may not use (10 atoms): 17 s on 4 vCPUs (AMD EPYC).", "Our DFT code, r²SCAN+rVV10 single point, 2 runs (10 atoms): 8 s (16 k-points) and 20 s (3×3×3 k-mesh, spin-polarised) on 4 vCPUs.", "Our DFT code, r²SCAN+rVV10 relaxation (10 atoms, 3×3×3 k-mesh, 6 steps): 29 s on 4 vCPUs (AMD EPYC).", "Our DFT code, r²SCAN+rVV10 relaxation (10 atoms, 5×5×5 k-mesh, 2 steps): 8 s on 16 vCPUs (Intel Xeon).", "Our DFT code, r²SCAN+rVV10 single point with band energies (10 atoms, 3×3×3 k-mesh, bands at 47 k-points): 12 s on 16 vCPUs (Intel Xeon).", "Our DFT code, r²SCAN+rVV10 single point with band energies (10 atoms, 3×3×3 k-mesh, bands at 25 k-points): 17 s on 4 vCPUs (AMD EPYC).", "Our DFT code, r²SCAN+rVV10+SOC single point with band energies, 2 runs (10 atoms, 16 k-points): 7 s (bands at 8 k-points) and 15 s (with a search for the band edges over many further k-points) on 16 vCPUs (AMD EPYC).", "Together these used 17 vCPU-minutes."]}}